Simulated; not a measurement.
{"series": "A molecule breaks one of a surface atom's bonds (the etchant: H₂O; the surface: amorphous SiO₂ with 1.4 free OH per nm²; the site: 1; the bond: to *O (a back bond); the atom's end groups: (OH); the atom's bonds to the solid: 3)", "what_changes": "the proton's relay", "about": "These values are gathered from the members' own records, and the series may have further members that aren't given here. A pair of members is compared in the methods that have both. The methods disagree on it if two put it in opposite orders, each by more than any stated margin, and it's otherwise too close to tell if one is within that margin. Signs are counted likewise. A percentage is null where the mean size is within the margin. Agreement between methods doesn't show that they're right.", "quantities": [{"quantity": "the barrier from the lowest earlier minimum on the surface to the saddle, in eV"}, {"quantity": "the largest rise on the whole way from the reactants to the products, any desorption included, in eV"}, {"quantity": "the saddle's energy from the gas, in eV", "methods_and_checks": [{"for": ["H₂O", "none"], "about": "Plane-wave PAW DFT on slabs in VASP 6.6.1, with no zero-point terms. A learned potential proposed the structures, r²SCAN+rVV10 converged them, and any other method is a single point on those. Where 17 saddles from the same search were set against experiments, mostly for small molecules on silicon and metals, r²SCAN+rVV10's energy from the gas was off by 0.38 eV on average (70% of their mean size), and too low in 16. Against seven measured activation energies of eliminations from silanes, halodisilanes and germanes in the gas, r²SCAN+rVV10 with zero-point terms was off by 0.18 eV on average (8%), and missed our mark on the changes between like reactions (0.28 eV off, or about 100% of their mean size). On those molecules ωB97M-V (7%) and CCSD(T) (5%) met our marks. The highest step of one atom's removal didn't predict the measured activation energies of eight whole etches of Si and SiO₂, and missed our mark. Three of those, all by halogens or their atoms, had a stage for which no path to a stable product was found, and the other five were off by 0.8 eV on average (about 80%). These checks, and any counts of repeated searches, are from calculations in our DFT code, another code. The quickest 26 of 28 steps that were searched afresh in both codes had the same sort of outcome, though in one a search found only a part of the path. Their r²SCAN+rVV10 barriers and other energies differed by a mean 0.018 eV (under 2%), and by at most 0.05 eV but for two reaction energies (0.13 and 0.28 eV), whose searches probably found different products. The other 2 weren't compared. RPBE has no dispersion term, so can put a state that dispersion binds, as it does a large adsorbed molecule, far too high. The methods' agreement is therefore also counted without it. A value “on a cluster” is a hybrid's on the slab, corrected to the named method on a cluster that is cut from it, and so isn't independent of that hybrid's."}, {"for": ["a group of the surface"], "about": "Plane-wave PAW DFT on slabs in VASP 6.6.1, with no zero-point terms. A learned potential proposed the structures, r²SCAN+rVV10 converged them, and any other method is a single point on those. Where 17 saddles from the same search were set against experiments, mostly for small molecules on silicon and metals, r²SCAN+rVV10's energy from the gas was off by 0.38 eV on average (70% of their mean size), and too low in 16. Against seven measured activation energies of eliminations from silanes, halodisilanes and germanes in the gas, r²SCAN+rVV10 with zero-point terms was off by 0.18 eV on average (8%), and missed our mark on the changes between like reactions (0.28 eV off, or about 100% of their mean size). On those molecules ωB97M-V (7%) and CCSD(T) (5%) met our marks. The highest step of one atom's removal didn't predict the measured activation energies of eight whole etches of Si and SiO₂, and missed our mark. Three of those, all by halogens or their atoms, had a stage for which no path to a stable product was found, and the other five were off by 0.8 eV on average (about 80%). These checks, and any counts of repeated searches, are from calculations in our DFT code, another code. The quickest 26 of 28 steps that were searched afresh in both codes had the same sort of outcome, though in one a search found only a part of the path. Their r²SCAN+rVV10 barriers and other energies differed by a mean 0.018 eV (under 2%), and by at most 0.05 eV but for two reaction energies (0.13 and 0.28 eV), whose searches probably found different products. The other 2 weren't compared. RPBE has no dispersion term, so can put a state that dispersion binds, as it does a large adsorbed molecule, far too high. The methods' agreement is therefore also counted without it."}]}, {"quantity": "the adsorption energy, in eV"}, {"quantity": "the reaction energy, in eV", "methods_and_checks": [{"for": ["H₂O", "none"], "about": "Plane-wave PAW DFT on slabs in VASP 6.6.1, with no zero-point terms. A learned potential proposed the structures, r²SCAN+rVV10 converged them, and any other method is a single point on those. Where 17 saddles from the same search were set against experiments, mostly for small molecules on silicon and metals, r²SCAN+rVV10's energy from the gas was off by 0.38 eV on average (70% of their mean size), and too low in 16. Against seven measured activation energies of eliminations from silanes, halodisilanes and germanes in the gas, r²SCAN+rVV10 with zero-point terms was off by 0.18 eV on average (8%), and missed our mark on the changes between like reactions (0.28 eV off, or about 100% of their mean size). On those molecules ωB97M-V (7%) and CCSD(T) (5%) met our marks. The highest step of one atom's removal didn't predict the measured activation energies of eight whole etches of Si and SiO₂, and missed our mark. Three of those, all by halogens or their atoms, had a stage for which no path to a stable product was found, and the other five were off by 0.8 eV on average (about 80%). These checks, and any counts of repeated searches, are from calculations in our DFT code, another code. The quickest 26 of 28 steps that were searched afresh in both codes had the same sort of outcome, though in one a search found only a part of the path. Their r²SCAN+rVV10 barriers and other energies differed by a mean 0.018 eV (under 2%), and by at most 0.05 eV but for two reaction energies (0.13 and 0.28 eV), whose searches probably found different products. The other 2 weren't compared. RPBE has no dispersion term, so can put a state that dispersion binds, as it does a large adsorbed molecule, far too high. The methods' agreement is therefore also counted without it. A value “on a cluster” is a hybrid's on the slab, corrected to the named method on a cluster that is cut from it, and so isn't independent of that hybrid's. A relay comes back unchanged, so it can't change this energy. Any differences here only show which forms of the surface and the product each case's search found."}, {"for": ["a group of the surface"], "about": "Plane-wave PAW DFT on slabs in VASP 6.6.1, with no zero-point terms. A learned potential proposed the structures, r²SCAN+rVV10 converged them, and any other method is a single point on those. Where 17 saddles from the same search were set against experiments, mostly for small molecules on silicon and metals, r²SCAN+rVV10's energy from the gas was off by 0.38 eV on average (70% of their mean size), and too low in 16. Against seven measured activation energies of eliminations from silanes, halodisilanes and germanes in the gas, r²SCAN+rVV10 with zero-point terms was off by 0.18 eV on average (8%), and missed our mark on the changes between like reactions (0.28 eV off, or about 100% of their mean size). On those molecules ωB97M-V (7%) and CCSD(T) (5%) met our marks. The highest step of one atom's removal didn't predict the measured activation energies of eight whole etches of Si and SiO₂, and missed our mark. Three of those, all by halogens or their atoms, had a stage for which no path to a stable product was found, and the other five were off by 0.8 eV on average (about 80%). These checks, and any counts of repeated searches, are from calculations in our DFT code, another code. The quickest 26 of 28 steps that were searched afresh in both codes had the same sort of outcome, though in one a search found only a part of the path. Their r²SCAN+rVV10 barriers and other energies differed by a mean 0.018 eV (under 2%), and by at most 0.05 eV but for two reaction energies (0.13 and 0.28 eV), whose searches probably found different products. The other 2 weren't compared. RPBE has no dispersion term, so can put a state that dispersion binds, as it does a large adsorbed molecule, far too high. The methods' agreement is therefore also counted without it. A relay comes back unchanged, so it can't change this energy. Any differences here only show which forms of the surface and the product each case's search found."}], "members": [{"member": "H₂O", "note": "Its own record lists a doubt. Its adsorbed state has a molecule bonded to another atom than the reacting one, and a rise from there includes any release of that. ", "r²SCAN+rVV10": -1.78, "HSE06-D3(BJ)": -1.72, "rev-vdW-DF2": -1.47, "RPBE": -0.97, "ωB97M-V on a cluster": -1.71}, {"member": "a group of the surface", "note": "Its own record lists a doubt. Its adsorbed state has a molecule bonded to another atom than the reacting one, and a rise from there includes any release of that. It's to the lowest product found, which is at another bond or site than the path. The path's own is -0.89 eV in r²SCAN+rVV10.", "r²SCAN+rVV10": -1.83, "HSE06-D3(BJ)": -1.76, "rev-vdW-DF2": -1.5, "RPBE": -0.98}, {"member": "none", "note": "Its own record lists a doubt.", "r²SCAN+rVV10": -1.78, "HSE06-D3(BJ)": -1.72, "rev-vdW-DF2": -1.47, "RPBE": -0.97, "ωB97M-V on a cluster": -1.7}], "agreement": {"margin": 0.03, "all methods but RPBE and ωB97M-V on a cluster": {"on_each_member's_sign": {"agree": 3, "disagree": 0}, "on_each_pair's_order": {"agree": 0, "disagree": 0, "too_close_to_tell": 3}}, "all methods": {"on_each_member's_sign": {"agree": 3, "disagree": 0}, "on_each_pair's_order": {"agree": 0, "disagree": 0, "too_close_to_tell": 3}}, "HSE06-D3(BJ) against r²SCAN+rVV10": {"on_each_member's_sign": {"agree": 3, "disagree": 0}, "on_each_pair's_order": {"agree": 2, "disagree": 0, "too_close_to_tell": 1}, "mean_difference": 0.0633, "mean_absolute_difference_as_percent_of_the_mean_size": 3.5, "mean_absolute_difference_in_changes_between_members_as_percent_of_their_mean_size": 20.0}, "rev-vdW-DF2 against r²SCAN+rVV10": {"on_each_member's_sign": {"agree": 3, "disagree": 0}, "on_each_pair's_order": {"agree": 0, "disagree": 0, "too_close_to_tell": 3}, "mean_difference": 0.317, "mean_absolute_difference_as_percent_of_the_mean_size": 17.6, "mean_absolute_difference_in_changes_between_members_as_percent_of_their_mean_size": 40.0}, "RPBE against r²SCAN+rVV10": {"on_each_member's_sign": {"agree": 3, "disagree": 0}, "on_each_pair's_order": {"agree": 0, "disagree": 0, "too_close_to_tell": 3}, "mean_difference": 0.823, "mean_absolute_difference_as_percent_of_the_mean_size": 45.8, "mean_absolute_difference_in_changes_between_members_as_percent_of_their_mean_size": 80.0}, "ωB97M-V on a cluster against r²SCAN+rVV10": {"on_each_member's_sign": {"agree": 2, "disagree": 0}, "on_each_pair's_order": {"agree": 0, "disagree": 0, "too_close_to_tell": 1}, "mean_difference": 0.075, "mean_absolute_difference_as_percent_of_the_mean_size": 4.2, "mean_absolute_difference_in_changes_between_members_as_percent_of_their_mean_size": null}}}]}